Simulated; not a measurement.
{"formula": "NaLiCuH3", "space_group": "P2_1/m", "property": "spin–orbit splittings at the band edges", "method": {"name": "r²SCAN with spin–orbit coupling", "program": "dft", "known_error": "In our tests on 11 semiconductors with no atom heavier than tellurium, r²SCAN's split-off energies were typically 5% under the measured ones (in Carrier and Wei, arXiv:cond-mat/0403409), while its gaps are usually too narrow, and its spin splittings have had only one test against measurement (Sakano et al., arXiv:1205.3005)."}, "notes": ["The bands, and so the gap, were made self-consistent with spin–orbit coupling, with no atom moved.", "The crystal has an inversion, which with time reversal keeps every level twofold, so no band's spins are split.", "Coordinates of k are in the reciprocal axes of the conventional cell.", "The remaining notes are on the crystal's structure and ground state.", "The gap in r²SCAN is typically 20 to 30% too narrow, by our tests."], "values": {"r²SCAN_gap_without_the_coupling_eV": 2.35, "r²SCAN_gap_with_the_coupling_eV": 2.34, "valence_top_at": "near k = (0.45, 0.31, −0.47)", "conduction_bottom_at": "near k = (0, 0, 0.25)", "valence_spin_splitting_meV": 0, "valence_spin_splitting_coefficient_α_eV_Å": 0, "conduction_spin_splitting_meV": 0, "conduction_spin_splitting_coefficient_α_eV_Å": 0}, "structure": {"cell": {"a": 6.425, "b": 3.03, "c": 7.218, "beta": 103.04}, "sites": [["Na", "2e", 0.2026, 0.25, 0.2069], ["Li", "2e", 0.6394, 0.25, 0.1327], ["Cu", "2e", 0.088, 0.25, 0.6231], ["H", "2e", 0.1158, 0.25, 0.8475], ["H", "2e", 0.5656, 0.25, 0.8618], ["H", "2e", 0.8307, 0.25, 0.4682]], "relaxed_in": "r²SCAN", "starting_structure": "a calculated one from the Alexandria database"}, "ground_state": {"method": "r²SCAN", "program": "dft", "energy_above_hull_meV_per_atom": 65, "magnetic_order": "none"}, "notes_on_the_results": {"notes": ["Without the coupling, neither edge is a threefold level that lies clear of the other bands, so no split-off energy is given."]}, "run_times": {"this_property": ["r²SCAN+SOC single point with band energies (12 atoms, 72 k-points, with a search for the band edges over many further k-points): 7 s on 16 vCPUs (Intel Xeon)."]}}